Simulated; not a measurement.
{"formula": "KLiSeO3·2H2O", "space_group": "P1", "property": "refractive index and optical absorption", "method": {"name": "r²SCAN by independent particles, moved to HSE06's gap, without excitons, local fields, phonons or spin–orbit coupling", "program": "dft", "known_error": "In our tests on 54 crystals with direct gaps over 1.2 eV, it missed the refractive index measured below the gap by 3% on average, while Abbe numbers were about a quarter too high, and absorption near the edge was often only half the measured."}, "notes": ["The onsets share the error of HSE06's gap. In our tests on 19 crystals other than halides to which it gave over 6 eV, HSE06 missed the measured gap, mostly an edge of absorption, by 0.65 eV on average, and was usually too narrow.", "Coordinates of k are in the reciprocal axes of the conventional cell.", "The remaining notes are on the crystal's structure and ground state.", "The gap in r²SCAN is typically 20 to 30% too narrow, by our tests."], "structure": {"cell": {"a": 4.567, "b": 5.741, "c": 6.188, "alpha": 68.04, "beta": 75.42, "gamma": 87.83}, "sites": [["K", "1a", 0, 0, 0], ["Li", "1a", 0.3081, 0.2144, 0.4127], ["H", "1a", 0.3908, 0.4469, -0.001], ["H", "1a", 0.6971, 0.2565, 0.6146], ["H", "1a", 0.7358, 0.4513, 0.0047], ["H", "1a", 0.7281, 0.004, 0.5885], ["Se", "1a", 0.2302, 0.6504, 0.5754], ["O", "1a", 0.0413, 0.4329, 0.5294], ["O", "1a", 0.0635, 0.922, 0.454], ["O", "1a", 0.0977, 0.5788, 0.8779], ["O", "1a", 0.5399, 0.3514, 0.0843], ["O", "1a", 0.5701, 0.1072, 0.6443]], "relaxed_in": "r²SCAN", "starting_structure": "a calculated one from the Alexandria database"}, "values": {"refractive_index_at_long_wavelengths": 1.57, "electronic_permittivity": 2.47, "refractive_index_at_589_nm": 1.59, "refractive_index_at_589_nm_by_polarisation": {"at 27° from a": 1.54, "at 17° from c": 1.6, "at 10° from b": 1.62}, "birefringence_at_long_wavelengths": 0.071, "birefringence_at_589_nm": 0.077, "abbe_number": 47, "onset_of_direct_absorption_at_1_per_μm_eV": 6.44, "onset_above_band_gap_eV": 0.36, "onset_of_direct_absorption_at_10_per_μm_eV": 6.49, "direct_absorption_at_589_nm_per_μm": 0, "efficiency_of_an_ideal_solar_cell_0.5_μm_thick_by_direct_absorption_percent": 0.0}, "ground_state": {"method": "r²SCAN", "program": "dft", "energy_above_hull_meV_per_atom": 7, "magnetic_order": "none"}, "notes_on_the_results": {"notes": ["Every transition is moved up by 1.00 eV, which makes the least direct gap 6.44 eV, as in HSE06. The band gap in HSE06 is 6.08 eV, and without phonons nothing is absorbed between the two.", "The transition across r²SCAN's least direct gap, at a point near k = (0.43, 0.02, 0.6), is weak: its Kane energy 2|p|²/m is 0.81 eV, as a mean over polarisations. The first transition at that point whose mean Kane energy is 1 eV or more lies 0.94 eV higher. But absorption is strong just above that gap, so the transition across the least direct gap doesn't describe the edge.", "The polarisations' onsets lie close together: their spread, from where one reaches 1 per μm to where all do, is 0.03 eV.", "Up to 13 eV, the mean ε₂, smoothed by 0.1 eV, has 5 peaks, of which the lowest in energy and the most prominent are 2.0 at 6.7 eV, 2.5 at 7.4 eV, 1.8 at 9.1 eV and 2.8 at 11.9 eV."]}, "run_times": {"this_property": ["HSE06 single point with band energies (12 atoms, 36 k-points, bands at 8 k-points): 7 s on 16 vCPUs (AMD EPYC).", "r²SCAN single point with independent-particle optics (12 atoms, 120 k-points, 60-point k-mesh for the optics, 65 bands, k·p interpolation between the k-points): 61 s on 4 vCPUs (Intel Xeon).", "r²SCAN single point with independent-particle optics (12 atoms, 120 k-points, 1 k-point for the optics, 22 empty bands): 29 s on 4 vCPUs (Intel Xeon).", "Together these used 7.9 vCPU-minutes."]}}